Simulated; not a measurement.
{"formula": "Nb2O5", "space_group": "C2/c", "property": "a dopant's or impurity's charge states, levels and formation energy", "of": {"defect": "Br on O's site", "site": ["O", "4e", 0, 0.1056, 0.25]}, "series": ["Guests on O's site in Nb2O5 (C2/c)", "Br on O's site in different crystals"], "results": {"r²SCAN": {"method": {"name": "r²SCAN supercell at one k-point, searched from several starting structures in PBEsol, corrected for its size, and set against HSE06's band edges, with the energies of the states that are stable or nearly so from a larger supercell of 168 atoms", "program": "VASP 6.6.1 for the supercells and the alignment of the band edges, and our DFT code for the host's permittivities, gap in HSE06 and competing phases, with our own scripts for the search, the relaxations and the size correction", "known_error": "As it's run here, 16 levels of single donors were 0.12 eV from measured ones on average, or 39% of their mean depth. It gave no value for 4 more, which may be the harder ones. The tests of the method as it's run here weren't blind: the calculation, and our rules for which values count, were refined after results on those cases had been seen, though nothing was fitted to them. With earlier builds and no larger supercell, a blind test missed our pass mark on 20 donors, whose depths were 0.15 eV from measured ones on average (75% of the mean depth). Formation energies were checked only for 8 interstitial 3d metals in Si, and were 0.43 eV (16%) from measured ones on average, and mostly too low.", "formation_energies": "They are VASP's, all lowered by 0.16 eV, which is our DFT code's difference from it on single points at a charge of +1, each with its own elements. That is because VASP's PAW files here are lighter. At a charge of +7 the shifted energy still lies about 0.17 eV below our DFT code's."}, "values": {"host_band_gap_in_HSE06_eV": 4.06, "stable_charges": [7, 1, 0], "further_charges_may_be_stable": true, "transition_levels": [{"charges": "+7/+1", "above_valence_band_eV": 1.22, "below_conduction_band_eV": 2.84}, {"charges": "+1/0", "rests_on": "the carrier's orbital in the distorted cell without it, which avoids self-interaction", "above_valence_band_eV": 3.73, "below_conduction_band_eV": 0.33, "kind": "electron localised at the defect"}], "formation_energy_with_fermi_level_at_valence_band_top_eV": {"+7": -8.72, "+6": -6.62, "+5": -5.67, "+3": -3.56, "+2": -2.31, "+1": -1.39, "0": 2.34}, "formation_energy_with_fermi_level_in_mid_gap_eV": 0.64, "growth_for_these_energies": {"favours_the_defect": "most", "chemical_potentials_from_elements_at_0_K_eV": {"Br": -1.08, "O": -3.19}, "in_equilibrium_with": ["Br₂ gas at 1000 K and 1 bar", "solid Nb₁₂O₂₉ from the Materials Project"]}, "unpaired_electrons": {"+7": 0, "+1": 0, "0": 1}, "capture_of_a_carrier": {"charge_before": 2, "captures": "electron", "zero_phonon_line_eV": 3.14, "relaxation_energy_eV": 0.78, "mean_phonon_energy_meV": 54, "huang_rhys_factor": 14.4, "classical_barrier_to_nonradiative_capture_eV": 1.78, "emission_peak_if_radiative_eV": 2.36, "emission_width_at_300_K_eV": 0.55}}, "bader_charges": {"method": "Bader's partition of r²SCAN's density in our DFT code, on VASP's structures and spins, in units of e. They are usually much smaller than formal charges.", "by_the_cell's_charge": {"+7": {"guest": 2.06, "atom_that_it_replaces": -1.13, "nearest_neighbours": [{"element": "O", "count": 4, "mean_charge": -1.0, "in_the_perfect_crystal": -1.09}]}, "+1": {"guest": -0.48, "atom_that_it_replaces": -1.13, "nearest_neighbours": [{"element": "Nb", "count": 2, "mean_charge": 2.79, "in_the_perfect_crystal": 2.88}, {"element": "O", "count": 8, "mean_charge": -1.17, "in_the_perfect_crystal": -1.17}]}}}, "second_code": {"method": "Our DFT code repeated the stable states in r²SCAN as single points on VASP's structures and spins, with its own PAW files and its own energies of the elements. It then searched each for a lower electronic state, with the spin free and the atoms held. The structures, the band edges, any change in a larger supercell and any hydrogen-like estimate are taken from the first calculation, so those aren't checked. For a localised carrier only the closed shell at its structure was repeated, since its energy is taken from that.", "levels_above_valence_band": {"(+7/+1)": {"VASP_eV": 1.22, "dft_eV": 1.19, "difference_as_percent_of_the_gap": -0.7}, "(+1/0)": {"VASP_eV": 3.73, "dft_eV": 3.78, "difference_as_percent_of_the_gap": 1.1}}, "formation_energy_from_the_elements_in_mid_gap": {"VASP_eV": 2.91, "dft_eV": 2.75, "difference_as_percent": -5.5}, "search_by_charge": {"+7": "It found no state more than 0.05 eV lower.", "+1": "It found no state more than 0.05 eV lower."}}}, "HSE06": {"method": {"name": "HSE06 supercell at one k-point, with the atoms relaxed from where r²SCAN left them after a search in PBEsol, and corrected for its size, with r²SCAN's changes of energy in a larger supercell of 168 atoms", "program": "Our DFT code, after the semilocal runs in VASP 6.6.1, with our own scripts for the search, the relaxations and the size correction", "known_error": "As it's run here, 19 levels of single donors were 0.10 eV from measured ones on average, or 32% of their mean depth. It gave no value for 1 more, which may be the harder ones. The tests of the method as it's run here weren't blind: the calculation, and our rules for which values count, were refined after results on those cases had been seen, though nothing was fitted to them. With an earlier build of VASP, no larger supercell and the atoms held, a blind test missed our pass mark on 20 donors, whose depths were 0.13 eV from measured ones on average (59% of the mean depth)."}, "values": {"host_band_gap_eV": 4.08, "stable_charges": [7, 1, 0], "further_charges_may_be_stable": true, "transition_levels": [{"charges": "+7/+1", "above_valence_band_eV": 1.28, "below_conduction_band_eV": 2.8}, {"charges": "+1/0", "above_valence_band_eV": 3.86, "below_conduction_band_eV": 0.22}]}}, "DD-RSH-CAM": {"method": {"name": "DD-RSH-CAM supercell at one k-point, with the atoms relaxed from where r²SCAN left them after a search in PBEsol, and corrected for its size, with r²SCAN's changes of energy in a larger supercell of 168 atoms", "program": "Our DFT code, after the semilocal runs in VASP 6.6.1, with our own scripts for the search, the relaxations and the size correction", "known_error": "As it's run here, 20 levels of single donors were 0.15 eV from measured ones on average, or 50% of their mean depth, and mostly too deep. The tests of the method as it's run here weren't blind: the calculation, and our rules for which values count, were refined after results on those cases had been seen, though nothing was fitted to them. With an earlier build of VASP, no larger supercell and the atoms held, a blind test missed our pass mark on 17 donors, whose depths were 0.19 eV from measured ones on average (79% of the mean depth)."}, "values": {"host_band_gap_eV": 4.82, "stable_charges": [7, 1, 0], "further_charges_may_be_stable": true, "transition_levels": [{"charges": "+7/+1", "above_valence_band_eV": 1.84, "below_conduction_band_eV": 2.98}, {"charges": "+1/0", "above_valence_band_eV": 4.33, "below_conduction_band_eV": 0.49}]}}}, "formation_energy_from_the_elements_in_mid_gap": {"about": "The guest comes from its element at 0 K, and any atom that it replaces returns to its own, so no compound limits their chemical potentials. The Fermi level is in the middle of HSE06's gap, and each method has its own lowest charge there. The elements have r²SCAN's structures and magnetic orders in each method, but for weak moments and moves worth under 0.05 eV, and any change that r²SCAN found in a larger supercell is added in each. Unless it's noted otherwise, the r²SCAN and rev-vdW-DF2 values are VASP's, shifted by our DFT code's difference from it on single points in r²SCAN. The HSE06 value comes from the same code and supercells as its levels, with no dispersion forces. The rev-vdW-DF2 value comes from single points in VASP on r²SCAN's structures and spins, at each charge within 0.5 eV of the lowest in r²SCAN. HSE06's and rev-vdW-DF2's formation energies haven't been checked against measurements.", "r²SCAN": {"program": "VASP, shifted towards our DFT code", "charge": 1, "energy_eV": 2.75}, "HSE06": {"program": "our DFT code", "charge": 1, "energy_eV": 2.53, "by_charge_with_fermi_level_at_valence_band_top_eV": {"+7": -7.19, "+1": 0.48, "0": 4.35}}, "rev-vdW-DF2": {"program": "VASP, shifted towards our DFT code", "charge": 1, "energy_eV": 2.82}, "agreement": {"on_the_sign": "they agree", "spread_eV": 0.29, "spread_as_percent_of_the_mean_size": 11}}, "explaining_quantities": {"about": "These are for the first supercell, and the charges that came out stable, except those whose energy is only an estimate. Each functional relaxes from the last one's structure, and stops once it's predicted to gain under 8 meV more (16 in r²SCAN, after its first step), so distances may be a few hundredths of an Å off its own minimum, or still the last one's. One k-point can split bonds that should be equal, by as much as 6% for a soft centre in a narrow gap, and so a splitting of that size doesn't show a real distortion. A guest's move off its site may be false too. Orbitals are Kohn–Sham ones at the supercell's one k-point, which misses the band edges, and count from that functional's own valence-band top with no correction for the cell's charge, so they aren't transition levels. The nearest atoms needn't all be bonded.", "host_band_edges_on_r²SCAN's_structure_with_the_mean_potentials_aligned": {"r²SCAN": {"valence_band_top_eV": 0.0, "conduction_band_bottom_eV": 3.01}, "HSE06": {"valence_band_top_eV": -0.7, "conduction_band_bottom_eV": 3.36}}, "host_static_permittivity_in_r²SCAN_principal_values": [17.1, 30.3, 58.0], "r²SCAN": {"moments_and_shares": "within VASP's atomic spheres", "nearest_atoms_of_the_replaced_atom_Å": {"Nb": [1.93, 1.93]}, "by_charge": {"+7": {"nearest_atoms_Å": {"O": [1.81, 1.86, 2.05]}, "guest_off_its_site_Å": 2.01, "largest_move_of_a_host_atom_Å": 2.76, "the_cell's_moment_μB": 0, "highest_filled_orbital": {"eV": 0.08, "percent_on_the_guest": 9}, "lowest_empty_orbital": {"eV": 3.06, "percent_on_the_guest": 3}}, "+1": {"nearest_atoms_Å": {"Nb": [2.52, 2.53, 3.14], "O": [2.76, 2.79, 2.93, 2.95, 2.95, 2.96, 3.03, 3.05]}, "guest_off_its_site_Å": 0.53, "largest_move_of_a_host_atom_Å": 0.34, "the_cell's_moment_μB": 0, "highest_filled_orbital": {"eV": 0.16, "percent_on_the_guest": 38}, "lowest_empty_orbital": {"eV": 3.1, "percent_on_the_guest": 0}}, "0": {"nearest_atoms_Å": {"Nb": [2.51, 2.54, 3.12], "O": [2.74, 2.76, 2.92, 2.93, 2.94, 3.01, 3.02, 3.06]}, "guest_off_its_site_Å": 0.59, "largest_move_of_a_host_atom_Å": 0.33, "percent_of_the_trapped_carrier_on_the_guest": 2}}}, "HSE06": {"moments_and_shares": "Hirshfeld's and Voronoi's, in our DFT code", "nearest_atoms_of_the_replaced_atom_Å": {"Nb": [1.91, 1.9]}, "by_charge": {"+7": {"nearest_atoms_Å": {"O": [1.7, 1.73]}, "guest_off_its_site_Å": 2.19, "largest_move_of_a_host_atom_Å": 2.69, "the_cell's_moment_μB": 0, "highest_filled_orbital": {"eV": -0.01, "percent_on_the_guest": 6}, "lowest_empty_orbital": {"eV": 4.32, "percent_on_the_guest": 1}}, "+1": {"nearest_atoms_Å": {"Nb": [2.55, 2.55, 3.15], "O": [2.81, 2.83, 2.94, 2.95, 2.97, 2.97, 3.04, 3.05, 3.17]}, "guest_off_its_site_Å": 0.63, "largest_move_of_a_host_atom_Å": 0.36, "the_cell's_moment_μB": 0, "highest_filled_orbital": {"eV": 0.33, "percent_on_the_guest": 48}, "lowest_empty_orbital": {"eV": 4.26, "percent_on_the_guest": 1}}, "0": {"nearest_atoms_Å": {"Nb": [2.51, 2.54, 3.13], "O": [2.79, 2.82, 2.92, 2.94, 2.95, 3.02, 3.05, 3.06]}, "guest_off_its_site_Å": 0.68, "largest_move_of_a_host_atom_Å": 0.34, "the_cell's_moment_μB": 1, "moment_on_the_guest_μB": 0.03, "highest_filled_orbital": {"eV": 3.24, "percent_on_the_guest": 4}, "lowest_empty_orbital": {"eV": 4.24, "percent_on_the_guest": 1}}}}, "DD-RSH-CAM": {"moments_and_shares": "Hirshfeld's and Voronoi's, in our DFT code", "nearest_atoms_of_the_replaced_atom_Å": {"Nb": [1.9, 1.9]}, "by_charge": {"+7": {"nearest_atoms_Å": {"O": [1.68, 1.7]}, "guest_off_its_site_Å": 2.23, "largest_move_of_a_host_atom_Å": 2.71, "the_cell's_moment_μB": 0, "highest_filled_orbital": {"eV": 0.05, "percent_on_the_guest": 9}, "lowest_empty_orbital": {"eV": 5.11, "percent_on_the_guest": 1}}, "+1": {"nearest_atoms_Å": {"Nb": [2.54, 2.55], "O": [2.85, 2.87, 2.95, 2.95, 2.97, 2.98, 3.03, 3.05, 3.14, 3.15]}, "guest_off_its_site_Å": 0.63, "largest_move_of_a_host_atom_Å": 0.37, "the_cell's_moment_μB": 0, "highest_filled_orbital": {"eV": 0.48, "percent_on_the_guest": 53}, "lowest_empty_orbital": {"eV": 5.04, "percent_on_the_guest": 1}}, "0": {"nearest_atoms_Å": {"Nb": [2.51, 2.55], "O": [2.83, 2.86, 2.92, 2.95, 2.95, 3.02, 3.05, 3.05]}, "guest_off_its_site_Å": 0.68, "largest_move_of_a_host_atom_Å": 0.35, "the_cell's_moment_μB": 1, "moment_on_the_guest_μB": 0.03, "highest_filled_orbital": {"eV": 3.33, "percent_on_the_guest": 4}, "lowest_empty_orbital": {"eV": 5.01, "percent_on_the_guest": 0}}}}}, "structure": {"host": {"relaxed_in": "r²SCAN", "relaxed_by": "our DFT code", "cell": {"a": 12.795, "b": 4.893, "c": 5.577, "beta": 104.55}, "sites": [["Nb", "8f", 0.1403, 0.2423, 0.2512], ["O", "4e", 0, 0.1056, 0.25], ["O", "8f", 0.1099, 0.4453, 0.9734], ["O", "8f", 0.2055, 0.07, 0.6279]], "starting_structure": "a measured one from the Crystallography Open Database"}, "defect_in_r²SCAN": {"supercell_vectors_Å": [[6.397, -7.339, 0.03], [-7.823, -2.446, 5.362], [-4.971, -7.339, -5.421]], "the_16_nearest_atoms_from_the_guest_by_charge_Å": {"+7": [["O", -1.54, -0.65, -0.4], ["O", 1.02, -1.29, -0.75], ["O", 0.29, -0.76, 1.68], ["O", 0.08, 0.76, -1.9], ["O", -0.53, 2.0, 0.67], ["O", 2.04, 1.11, 0.01], ["Nb", 1.22, -2.63, 0.77], ["Nb", 2.04, 0.17, -2.2], ["Nb", -1.81, 0.29, -2.48], ["Nb", 1.31, 2.58, 1.19], ["O", -0.61, -3.07, 0.64], ["O", -2.67, 1.7, -1.44], ["O", 2.87, -1.43, 1.35], ["Nb", -2.47, -2.43, 0.7], ["Nb", -2.39, 2.56, 0.68], ["O", -2.43, -1.4, 2.22]], "+1": [["Nb", -2.06, 1.44, 0.0], ["Nb", 2.08, 1.44, 0.03], ["O", 1.1, -2.16, 1.33], ["O", -1.13, -2.2, -1.28], ["O", 0.7, -0.39, -2.82], ["O", -0.7, -0.36, 2.84], ["O", -2.86, -0.23, 0.67], ["O", 2.87, -0.23, -0.66], ["O", -2.16, 0.44, -2.08], ["O", 2.16, 0.44, 2.1], ["Nb", -1.11, -1.08, -2.73], ["O", -1.03, 2.76, -1.13], ["O", 1.04, 2.75, 1.16], ["Nb", 1.09, -1.02, 2.81], ["O", 1.78, 2.24, -1.56], ["O", -1.76, 2.25, 1.57]], "0": [["Nb", -2.01, 1.51, -0.01], ["Nb", 2.04, 1.51, -0.01], ["O", 1.11, -2.13, 1.31], ["O", -1.15, -2.14, -1.32], ["O", -0.72, -0.31, 2.81], ["O", 2.85, -0.16, -0.7], ["O", 0.68, -0.32, -2.84], ["O", -2.92, -0.21, 0.67], ["O", 2.15, 0.5, 2.07], ["O", -2.16, 0.51, -2.1], ["Nb", 1.08, -0.98, 2.76], ["Nb", -1.12, -1.01, -2.76], ["O", 1.03, 2.82, 1.14], ["O", 1.74, 2.31, -1.6], ["O", -1.75, 2.31, 1.59], ["O", -1.09, 2.9, -1.16]]}}}, "notes": {"on all the methods": ["Charges from +7 to −1 were calculated, in a supercell of 70 atoms whose images lie 9.7 Å apart. There, at one mean-value k-point, away from Γ, VASP relaxed 214 defect structures with PBEsol, and then, with r²SCAN, the best at each charge that the defect held. A relaxation stops, often at its first step in the second functional, once it is predicted to gain under 4 meV more in the first or 8 meV in the second (16 after its first step), and that gain is counted. One that runs out of steps may have up to 50 meV left. The size correction (after Kumagai and Oba) uses a static permittivity of 17 to 58 by axis. Of the structures in PBEsol, 24 began from random distortions on the reported site, at charges of +7, +3, +2 and +1. Where PBEsol left other forms near the best there, the lowest few were relaxed in r²SCAN too. Last, eight in PBEsol began from the best structure of a nearby charge. That stage found no clearly lower state that is counted. Since the first supercell's size can decide between close structures, two more of them, at a charge of +7, were relaxed in r²SCAN in a larger one too. No clearly lower state came of that. Each of three sites of O had its own search through the charges. The numbers here are for the site O1, on which the defect costs least in r²SCAN, to within 0.05 eV, at a charge of 0.", "The levels on the other sites are only for information, and are from r²SCAN's energies in the first supercell, counted from HSE06's valence-band top. On O2 it costs 0.30 eV more in mid-gap, and has (+7/+5) at 1.18 eV; (+5/+3) at 1.40 eV; (+3/+1) at 1.62 eV; (+1/0) at 3.54 eV. On O3 it costs 1.05 eV more in mid-gap, and has (+7/+5) at 1.46 eV; (+5/+1) at 1.47 eV; (+1/0) at 3.67 eV.", "No charge more positive than +7 was calculated, though it may reach one, so a level may be missing, and the formation energy too high.", "At a charge of +7 it has moved so far that it is really an interstitial beside a vacancy.", "Only the nearest neighbours are listed, so longer bonds may be left out.", "An element's sites are numbered in the order in which the structure lists them.", "Every value leaves out spin–orbit coupling, which in r²SCAN hardly changes the host's gap.", "The host was relaxed with its symmetry kept. On a coarser k-mesh that both codes took, VASP's gap with the supercell's PAW files differs from our DFT code's in HSE06 by −0.085 eV (−2.1%), and in DD-RSH-CAM by −0.088 eV (−1.8%). The conduction-band bottom is set by our DFT code's gap, so depths below it from VASP's cells would change by as much against VASP's own.", "DD-RSH-CAM's share of exact exchange comes from the electronic permittivity in r²SCAN, and wasn't made self-consistent. Fitted to the screening in the random-phase approximation on r²SCAN's bands, its inverse range is 1.41 Å⁻¹.", "The search can still miss a lower structure. In 91 settled defects of a random sample, twelve further random starting structures at each charge that they held lowered the least energy at some Fermi level by over 0.1 eV in 11, in r²SCAN's first supercell. The median of those falls was 0.4 eV (17% of the gap), and the largest 1.9 eV. Counting unstable charges too, 27 of 424 states fell by over 0.1 eV. This record's values include no such further random structures.", "To scale any error here, 0.1 eV is 2.5% of this crystal's gap in HSE06. The tests and other runs of ours that the methods' notes cite mostly used earlier builds of the programs."], "on r²SCAN": ["Aligned by the mean electrostatic potential, HSE06's valence-band top lies 0.70 eV below r²SCAN's, and its conduction-band bottom 0.35 eV above r²SCAN's, whose gap is 3.01 eV with the supercell's settings. Unless it is said below, a deep level stays put while those edges move, so its depth changes by that edge's shift.", "With r²SCAN, VASP also relaxed the states that are stable or nearly so in a larger supercell, of 168 atoms whose images lie 12.8 Å apart, and corrected them likewise. That changed their energies by +0.63 eV at +7, +0.35 eV at +6, +0.41 eV at +5, +0.14 eV at +4, +0.12 eV at +3, −0.04 eV at +2, −0.03 eV at +1 and −0.06 eV at 0 with the electron trapped. The results include those changes, while the structures and the relaxation that follows a capture are the first cell's. Any other charge takes the change of the nearest one that was repeated without a trapped carrier. Counting from the valence-band top, the first cell alone gave (+7/+1) at 1.33 eV; (+1/0) at 3.76 eV. A still larger cell might move (+7/+1) by up to as much again, either way.", "The level (+7/+1) takes more than one electron at once (negative U), and there the charge +6 lies 0.88 eV higher, +5 lies 0.60 eV higher, +4 lies 1.37 eV higher, +3 lies 0.27 eV higher and +2 lies 0.30 eV higher. At the level (+1/0) the electron is localised on a single Nb (one with 1 Br and 5 O neighbours). Its energy is taken from the orbital that it fills, in the distorted cell with that orbital empty, since r²SCAN would spread it out, and moves with the conduction-band bottom from r²SCAN to HSE06. It isn't known whether the defect can turn negative, since no starting structure put a second electron into the first one's distortion.", "At a charge of +1, it has 2 Nb at 2.52 Å and 8 O at 2.76 to 3.05 Å, where O had 2 Nb at 1.91 Å and 6 O at 2.93 to 3.00 Å, and lies 0.5 Å off the site. At a charge of 0 the defect has the localised electron. 53% of its orbital is on one Nb, with 10% on another Nb nearby. The first Nb's 5 bonds to O, of 1.80 to 2.31 Å, lengthen by between 0.00 and 0.09 Å, and its bond to Br, of 2.52 Å, hardly changes.", "At a charge of +3 it or the atoms near it can rearrange, but the best such structure that was found misses being stable by 0.27 eV where it comes nearest: it has 1 O at 1.84 Å, where O had 2 Nb at 1.91 Å (of which 2 Nb are now 2.67 to 2.76 Å away), and lies 0.8 Å off the site.", "At a charge of +2 the defect can capture an electron from the conduction-band bottom, which frees 3.14 eV. The atoms then move, by 2.2 amu^½ Å in mass-weighted distance, and give 0.78 eV to phonons, so the emission peaks at 2.36 eV. Of that relaxation, 0.25 eV is the correction for the cell's size, mostly for the ions' polarisation beyond it. The motion and its forces are only those within the cell. By the forces that set off that motion, the phonons' mean energy is 54 meV, and so the Huang–Rhys factor is 14. That makes the band 0.48 eV wide at half its height in the cold, and 0.55 eV at 300 K. The two states' parabolas cross 1.8 eV up, which is the classical barrier to capture without light. Any error in HSE06's gap passes into these energies. This capture is at the level (+2/+1), 0.92 eV above the valence-band top and 3.14 eV below the conduction-band bottom. That isn't among the levels above, since the state at a charge of +2 misses being stable by 0.30 eV where it comes nearest. In that state, with one unpaired electron and 65% of the atoms' spin on one Br and one O, it has 3 Nb at 2.62 to 3.10 Å and 9 O at 2.64 to 3.19 Å, where O had 2 Nb at 1.91 Å and 6 O at 2.73 to 3.00 Å, and lies 0.6 Å off the site. Stiff modes rule the phonons' mean energy, so the Huang–Rhys factor is a lower bound. In our tests of an earlier version of this method in GaN, emission peaks were 0.15 to 0.9 eV too low, or 4 to 26% of its gap.", "At a charge of +7 the correction for the cell's size is 2.6 eV. It takes the charge as a point, and hasn't been tested here at so high a charge, so what rests on that state is less sure than usual. At a charge of −1 the extra electrons spread widely from each of the search's usual starting structures that settled in PBEsol, whose conduction band lies too low. So three distorted starting structures were relaxed again at a k-point where that band lies 0.11 eV higher. None gave a settled structure with those electrons localised in the gap. A DX centre isn't ruled out.", "With the Fermi level at the valence-band top, the formation energy is −3.69 eV at a charge of +4. By these runs that charge is never stable.", "Br₂ and O₂ are taken as no richer than at 1000 K and 1 bar, and all else is at 0 K. With the Fermi level less than 1.39 eV above the valence-band top its energy is below zero, so it would form until it had pushed the Fermi level back.", "The size correction reaches 2.6 eV in the first supercell, so the energy at a charge of +7, +6 and +5 is less sure. In such a compound of Nb, HSE06's gap may be too wide as well as too narrow, and the levels' depths err with it. The edges' error also passes into the formation energies of charged states, and of those with a shallow or localised carrier.", "The chemical potentials rest on energies at 0 K in r²SCAN, by our DFT code, of the elements, the host and any competing phases, each relaxed within its symmetry and searched for lower magnetic states in small cells. Those phases were picked from lists of known and predicted crystals by earlier calculations and learned potentials' estimates, so one may have been missed. Unmeasured cells that seem to be only the host with a little of the guest weren't counted."], "on HSE06": ["Our DFT code then relaxed the perfect cell and eight of the defect's structures in HSE06, on the same lattice. The perfect cell's atoms moved by up to 0.11 Å, which gained 1.05 eV, and the defect's structures were given the same moves beforehand. The valence-band top and the gap of 4.08 eV are HSE06's by our DFT code for the crystal's own cell, whose atoms were relaxed likewise, but on a k-mesh and with its symmetry kept. That widened the gap by 0.02 eV.", "At each structure's end our DFT code searched for a lower electronic state, with the net spin free. The atoms were held in that search, so it can miss a state that is lower only once they have moved. For the states that count it found none more than 0.03 eV lower.", "With r²SCAN, VASP also relaxed the states that are stable or nearly so in a larger supercell, of 168 atoms whose images lie 12.8 Å apart, and corrected them likewise. That changed their energies by +0.63 eV at +7, +0.35 eV at +6, +0.41 eV at +5, +0.14 eV at +4, +0.12 eV at +3, −0.04 eV at +2, −0.03 eV at +1 and −0.06 eV at 0. HSE06 wasn't run in that cell, and its energies at those charges are given the same changes. A still larger cell might move a level by up to as much again, either way. Any other charge takes the change of the nearest one that was repeated without a trapped carrier. Where its own electron is spread and not trapped, that state takes the change of the one without it.", "As the Fermi level rises through the gap, the defect's charge goes from +7 to +1, then 0. (+7/+1) lies 1.28 eV above the valence-band top and 2.80 eV below the conduction-band bottom. It takes more than one electron at once (negative U), and there the charge +6 lies 0.91 eV higher, +5 lies 0.64 eV higher, +4 lies 1.44 eV higher, +3 lies 0.25 eV higher and +2 lies 0.46 eV higher. (+1/0) lies 3.86 eV above the valence-band top and 0.22 eV below the conduction-band bottom. No negative state was found to be stable in the gap (but no starting structure put a second electron into the first one's distortion).", "Counting from the valence-band top, the study from r²SCAN's energies, in HSE06's gap of 4.06 eV on r²SCAN's structure, has (+7/+1) at 1.22 eV; (+1/0) at 3.73 eV. That study's energy at a charge of 0 isn't plain r²SCAN's, whose self-interaction tends to spread a carrier. The trapped electron's energy is taken from its orbital, as calculated in the same structure without that carrier.", "At a charge of +1, it has 2 Nb at 2.55 Å and 8 O at 2.81 to 3.05 Å, where O had 2 Nb at 1.89 Å and 6 O at 2.94 to 3.06 Å, and lies 0.6 Å off the site. At a charge of 0, with one unpaired electron and 64% of the atoms' spin on one Nb, it has 2 Nb at 2.51 to 2.54 Å and 8 O at 2.79 to 3.06 Å, where O had 2 Nb at 1.89 Å and 6 O at 2.94 to 3.06 Å, and lies 0.7 Å off the site.", "At a charge of +3 it can rearrange, but the best such structure that was found misses being stable by 0.25 eV where it comes nearest: it has 1 O at 1.80 Å, where O had 2 Nb at 1.89 Å (of which 2 Nb are now 2.68 to 2.80 Å away), and lies 0.9 Å off the site.", "The defect's own relaxation in HSE06 gained 0.95 eV at +7, 0.68 eV at +6, 0.37 eV at +5, 0.35 eV at +4, 0.27 eV at +3, 0.18 eV at +2, 0.13 eV at +1 and 0.11 eV at 0. With self-interaction taken out, the study in r²SCAN traps an electron 0.33 eV from the conduction-band bottom, at a charge of 0. Methods can differ by half an eV or more on such a carrier, even on one structure.", "The following capture's numbers are only for information, and aren't settled, since one of its two states isn't counted as stable. At a charge of +2 the defect can capture an electron from the conduction-band bottom, which frees 3.26 eV. The atoms then move, by 2.7 amu^½ Å in mass-weighted distance, and give 1.11 eV to phonons, so the emission peaks at 2.15 eV. Of that relaxation, 0.28 eV is the correction for the cell's size, mostly for the ions' polarisation beyond it. The motion and its forces are only those within the cell. By the forces that set off that motion, the phonons' mean energy is 53 meV, and so the Huang–Rhys factor is 21. That makes the band 0.57 eV wide at half its height in the cold, and 0.65 eV at 300 K. The two states' parabolas cross 1.0 eV up, which is the classical barrier to capture without light. Any error in HSE06's gap passes into these energies. This capture is at the level (+2/+1), 0.82 eV above the valence-band top and 3.26 eV below the conduction-band bottom. That isn't among the levels above, since the state at a charge of +2 misses being stable by 0.46 eV where it comes nearest. In that state, with one unpaired electron and 83% of the atoms' spin on one Br and one O, it has 7 O at 2.52 to 3.03 Å and 3 Nb at 2.63 to 3.07 Å, where O had 2 Nb at 1.89 Å and 4 O at 2.94 to 3.06 Å, and lies 0.7 Å off the site.", "At a charge of +7 the correction for the cell's size is 1.2 eV. It takes the charge as a point, and hasn't been tested here at so high a charge, so what rests on that state is less sure than usual. At a charge of −1 the extra electrons spread widely from each of the search's usual starting structures that settled in PBEsol, whose conduction band lies too low. So three distorted starting structures were relaxed again at a k-point where that band lies 0.11 eV higher. None gave a settled structure with those electrons localised in the gap. A DX centre isn't ruled out.", "In such a compound of Nb, HSE06's gap may be too wide as well as too narrow, and the levels' depths err with it."], "on DD-RSH-CAM": ["Our DFT code then relaxed the perfect cell and eight of the defect's structures in DD-RSH-CAM, on the same lattice. The perfect cell's atoms moved by up to 0.15 Å, which gained 1.88 eV, and the defect's structures were given the same moves beforehand. The valence-band top and the gap of 4.82 eV are DD-RSH-CAM's by our DFT code for the crystal's own cell, whose atoms were relaxed likewise, but on a k-mesh and with its symmetry kept. That hardly changed the gap. DD-RSH-CAM's share of exact exchange falls from 100% at short range to 18% at long range, which is the inverse of the crystal's electronic permittivity, and is half way between at 0.3 Å. Where a band edge is made of d levels whose shell isn't full, DD-RSH-CAM's gap can be far too wide: by 1 to 3 eV in the monoxides from MnO to NiO (Liu et al., 2020, J. Phys.: Condens. Matter 32, 015502). In our tests it is 0.7 eV too wide in TiO₂, whose shell is empty, and in LiCoO₂, whose cobalt has no moment, it is 6.5 eV where HSE06 gives 4.2.", "At each structure's end our DFT code searched for a lower electronic state, with the net spin free. The atoms were held in that search, so it can miss a state that is lower only once they have moved. For the states that count it found none more than 0.03 eV lower.", "With r²SCAN, VASP also relaxed the states that are stable or nearly so in a larger supercell, of 168 atoms whose images lie 12.8 Å apart, and corrected them likewise. That changed their energies by +0.63 eV at +7, +0.35 eV at +6, +0.41 eV at +5, +0.14 eV at +4, +0.12 eV at +3, −0.04 eV at +2, −0.03 eV at +1 and −0.06 eV at 0. DD-RSH-CAM wasn't run in that cell, and its energies at those charges are given the same changes. A still larger cell might move a level by up to as much again, either way. Any other charge takes the change of the nearest one that was repeated without a trapped carrier. Where its own electron is spread and not trapped, that state takes the change of the one without it.", "As the Fermi level rises through the gap, the defect's charge goes from +7 to +1, then 0. (+7/+1) lies 1.84 eV above the valence-band top and 2.98 eV below the conduction-band bottom. It takes more than one electron at once (negative U), and there the charge +6 lies 0.98 eV higher, +5 lies 0.71 eV higher, +4 lies 1.47 eV higher, +3 lies 0.29 eV higher and +2 lies 0.38 eV higher. (+1/0) lies 4.33 eV above the valence-band top and 0.49 eV below the conduction-band bottom. No negative state was found to be stable in the gap (but no starting structure put a second electron into the first one's distortion).", "Counting from the valence-band top, the study from r²SCAN's energies, in HSE06's gap of 4.1 eV, has (+7/+1) at 1.22 eV; (+1/0) at 3.73 eV. That puts (+7/+1) 2.84 eV and (+1/0) 0.33 eV below HSE06's conduction-band bottom. That study's energy at a charge of 0 isn't plain r²SCAN's, whose self-interaction tends to spread a carrier. The trapped electron's energy is taken from its orbital, as calculated in the same structure without that carrier.", "At a charge of +1, it has 2 Nb at 2.55 Å and 8 O at 2.85 to 3.05 Å, where O had 2 Nb at 1.89 Å and 6 O at 2.94 to 3.09 Å, and lies 0.6 Å off the site. At a charge of 0, with one unpaired electron and 69% of the atoms' spin on one Nb, it has 2 Nb at 2.51 to 2.55 Å and 8 O at 2.83 to 3.05 Å, where O had 2 Nb at 1.89 Å and 6 O at 2.94 to 3.09 Å, and lies 0.7 Å off the site.", "At a charge of +3 it can rearrange, but the best such structure that was found misses being stable by 0.29 eV where it comes nearest: it has 1 O at 1.78 Å, where O had 2 Nb at 1.89 Å (of which 2 Nb are now 2.69 to 2.82 Å away), and lies 0.9 Å off the site.", "The defect's own relaxation in DD-RSH-CAM gained 1.71 eV at +7, 1.22 eV at +6, 0.67 eV at +5, 0.65 eV at +4, 0.48 eV at +3, 0.41 eV at +2, 0.20 eV at +1 and 0.21 eV at 0. With self-interaction taken out, the study in r²SCAN traps an electron 0.33 eV from the conduction-band bottom, at a charge of 0. Methods can differ by half an eV or more on such a carrier, even on one structure.", "The following capture's numbers are only for information, and aren't settled, since one of its two states isn't counted as stable. At a charge of +2 the defect can capture an electron from the conduction-band bottom, which frees 3.37 eV. The atoms then move, by 3.8 amu^½ Å in mass-weighted distance, and give 1.48 eV to phonons, so the emission peaks at 1.89 eV. Of that relaxation, 0.26 eV is the correction for the cell's size, mostly for the ions' polarisation beyond it. The motion and its forces are only those within the cell. By the forces that set off that motion, the phonons' mean energy is 48 meV, and so the Huang–Rhys factor is 31. That makes the band 0.63 eV wide at half its height in the cold, and 0.74 eV at 300 K. The two states' parabolas cross 0.60 eV up, which is the classical barrier to capture without light. Any error in DD-RSH-CAM's gap passes into these energies. This capture is at the level (+2/+1), 1.45 eV above the valence-band top and 3.37 eV below the conduction-band bottom. That isn't among the levels above, since the state at a charge of +2 misses being stable by 0.38 eV where it comes nearest. In that state, with one unpaired electron and 64% of the atoms' spin on one O, it has 7 O at 2.55 to 3.09 Å and 3 Nb at 2.61 to 3.04 Å, where O had 2 Nb at 1.89 Å and 4 O at 2.94 to 3.09 Å, and lies 0.7 Å off the site.", "At a charge of +7 the correction for the cell's size is 1.2 eV. It takes the charge as a point, and hasn't been tested here at so high a charge, so what rests on that state is less sure than usual. At a charge of −1 the extra electrons spread widely from each of the search's usual starting structures that settled in PBEsol, whose conduction band lies too low. So three distorted starting structures were relaxed again at a k-point where that band lies 0.11 eV higher. None gave a settled structure with those electrons localised in the gap. A DX centre isn't ruled out."]}, "run_times": ["HSE06 single point, with a search for lower states, in our DFT code, 2 runs (70 atoms): 111 to 276 s each on 8 vCPUs (AMD EPYC).", "HSE06 relaxation, with a search for lower states, in our DFT code, 10 runs (70 atoms): 216 to 2,163 s each on 8 vCPUs (AMD EPYC, Intel Xeon).", "HSE06 band edges of the host in our DFT code (14 atoms): 23 s on 16 vCPUs (AMD EPYC).", "HSE06 relaxation of the host's own cell in our DFT code (14 atoms): 71 s on 8 vCPUs (AMD EPYC).", "HSE06 band edges of the host in our DFT code (14 atoms): 105 s on 8 vCPUs (Intel Xeon).", "DD-RSH-CAM single point, with a search for lower states, in our DFT code, 2 runs (70 atoms): 208 to 458 s each on 8 vCPUs (AMD EPYC, Intel Xeon).", "DD-RSH-CAM relaxation, with a search for lower states, in our DFT code, 10 runs (70 atoms): 336 to 3,602 s each on 8 vCPUs (AMD EPYC, Intel Xeon).", "DD-RSH-CAM band edges of the host in our DFT code (14 atoms): 26 s on 16 vCPUs (AMD EPYC).", "DD-RSH-CAM relaxation of the host's own cell in our DFT code (14 atoms): 243 s on 8 vCPUs (Intel Xeon).", "DD-RSH-CAM band edges of the host in our DFT code (14 atoms): 176 s on 8 vCPUs (Intel Xeon).", "HSE06 single point of a reference in our DFT code, 2 runs (2 to 4 atoms): 10 to 15 s each on 8 vCPUs (AMD EPYC).", "r²SCAN single point, with a search for lower states, in our DFT code, 4 runs (70 atoms): 43 to 86 s each on 8 vCPUs (AMD EPYC, Intel Xeon).", "r²SCAN single point of a reference in our DFT code, 2 runs (2 to 4 atoms): 4 to 9 s each on 8 vCPUs (AMD EPYC, Intel Xeon)."]}